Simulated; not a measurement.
{"formula": "WTeBr9", "space_group": "P2_1/m", "property": "orbital make-up of the electronic states", "method": {"name": "r²SCAN+U+rVV10 (U = 3 eV on W), with Löwdin's projections of the states", "program": "our DFT code", "known_error": "In our tests on eleven compounds of Cr to Ni, VASP's U, which acts on other orbitals than our DFT code's, gave the d states 1 to 9 points more of the valence edge, in one made the lowest empty state another band's, and moved the d states' centre up by up to 0.4 eV and the anion's p down by up to 0.6 in the five where those were compared, while another choice of orbitals often changes a share by 10 to 60% of itself."}, "notes": ["Our DFT code projects the states on free atoms' orbitals, made orthogonal by Löwdin's method, and our own script averages over energy, so counts and shares are approximate.", "A shell's centre is the mean energy of the middle 80% of its filled states, over all its element's atoms, and its marks are the means around their 10% and 90% points. Its count includes its share of the bonds, so a formally empty shell has one too.", "Energies are from the valence-band top, and states are counted down to −17 eV. A shell may have gaps between its marks, so its centre is a mean and needn't be a level. Weight in a distant band can pull a mark far out, and the centre too.", "The U lowers the filled states of the shell that it acts on and raises the empty ones, so these figures depend on its size.", "The shares of the highest filled and the lowest empty state are means over any states that are degenerate with them. Those within 0.3 eV can differ, since a flatter band nearby can outweigh that state.", "The rest of the states lies in shells that aren't named, such as most elements' outer s, or in no orbital, as between the atoms. Most metals' empty p shells aren't projected on, so their neighbours' counts and shares take in part of that weight.", "These states are calculated without spin–orbit coupling, which would split Br 4p, Te 5p and W 5d.", "The remaining notes are on the crystal's structure and ground state.", "The magnetic orders were compared without spin–orbit coupling, which is strong on W, and can change which is lowest.", "r²SCAN+U+rVV10 can choose the wrong magnetic order, or give one to a crystal that really has none."], "caution": "The crystal's structure or ground state is in some doubt; see the notes after the results.", "values": {"filled_shells": {"W 5d": {"electrons_per_atom": 4.3, "centre_eV": null, "lower_mark_eV": null, "upper_mark_eV": -1.2}, "Te 5s": {"electrons_per_atom": 1.9, "centre_eV": -11.52, "lower_mark_eV": -15.9, "upper_mark_eV": -3.2}, "Te 5p": {"electrons_per_atom": 2.9, "centre_eV": null, "lower_mark_eV": null, "upper_mark_eV": -3.3}, "Br 4p": {"electrons_per_atom": 5.2, "centre_eV": -2.22, "lower_mark_eV": -4.6, "upper_mark_eV": -0.8}}, "shares_within_0.3_eV_of_the_valence_band_top_percent": {"Br 4p": 68, "W 5d": 30, "Te 5p": 1, "the rest": 1}, "shares_within_0.3_eV_of_the_conduction_band_bottom_percent": {"W 5d": 60, "Br 4p": 37, "Te 5p": 1, "the rest": 2}, "shares_of_the_highest_filled_state_percent": {"Br 4p": 71, "W 5d": 28, "the rest": 1}, "shares_of_the_lowest_empty_state_percent": {"W 5d": 62, "Br 4p": 35, "Te 5p": 1, "the rest": 2}}, "structure": {"cell": {"a": 6.565, "b": 11.269, "c": 9.857, "beta": 103.03}, "sites": [["W", "2e", 0.1403, 0.25, 0.1404], ["Te", "2e", 0.2621, 0.25, 0.542], ["Br", "2e", 0.502, 0.25, 0.3158], ["Br", "2e", 0.7805, 0.25, 0.0011], ["Br", "2e", 0.9627, 0.25, 0.6641], ["Br", "4f", 0.0326, 0.0956, 0.3055], ["Br", "4f", 0.2566, 0.0918, 0.01], ["Br", "4f", 0.4657, 0.0823, 0.6782]], "relaxed_in": "r²SCAN+U+rVV10 (U = 3 eV on W)", "starting_structure": "a calculated one from the Materials Project"}, "ground_state": {"method": "r²SCAN+U+rVV10", "program": "our DFT code", "energy_above_hull_meV_per_atom": 13, "magnetic_order": "antiferromagnetic"}, "notes_on_the_results": {"notes": ["Part of W 5d lies far down, among the s bands, which pull its lower mark down to −8.3 eV, and can pull its centre too, which comes out at −3.69 eV, so neither is given as a value.", "Part of Te 5p lies far down, among the s bands, which pull its lower mark down to −12.4 eV, and can pull its centre too, which comes out at −5.37 eV, so neither is given as a value.", "The remaining notes are on the crystal's structure and ground state.", "The electrons with a U may settle in several states, and this is the lowest that a search found in this cell.", "The gap in r²SCAN+U+rVV10 may be too narrow, but a U on Mo or W can also open a gap in a crystal that is really a metal."]}, "run_times": {"this_property": ["Our DFT code, r²SCAN+U+rVV10 single point with density of states (44 atoms, 3×3×3 k-mesh, 150-point k-mesh for the density of states, spin-polarised): 5.3 min on 16 vCPUs (AMD EPYC)."]}}